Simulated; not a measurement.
{"material": "amorphous SiO₂/largely crystalline HfO₂ with an oxide layer of Nd", "family": "dipole layers between amorphous silica and largely crystalline hafnia", "design": {"dopant": "Nd", "codopant": null, "share": 50}, "added_cations_1e14_per_cm2": {"Nd": 7.26}, "method": "Learned potentials made this structure. NEP89 quenched the two films, and PET-MAD relaxed them, and then, with every mass set to 25 u, melted the middle of the stack at 5000 K, held it at 3200 K for 4.5 ps, cooled it to 1400 K in 9 ps and then to 100 K, and relaxed it. r²SCAN in our DFT code at 500 eV (PAW, Γ point, dipole correction) then relaxed it for up to 12 steps, towards 0.12 eV/Å. Atoms tagged 0 stayed where the potentials put them, and those tagged 2 moved as one body. The undoped stacks' and crystalline oxides' values were calculated beforehand in our DFT code, with the same PAW files. A threshold shift is the vacuum step of a blank, which is the same stack with a layer of HfO₂, less this stack's. The learned potential is poor for open 4f shells, so it melted La in place of Nd, and only the DFT relaxation tells the two apart. There Nd is trivalent, with its 4f electrons held in the core, so their levels are left out of the gap.", "check_against_measurements": "This method missed its check: for six elements, differences between mean shifts were 0.32 V off, where 0.25 was allowed and predicting no change gives 0.44. That supports a large change's direction, and not its size. The other quantities are unchecked. No measured shift was compared for Nd.", "limits": "There is no silicon channel, gate metal or fixed charge, and the layer was put at the interface by hand. The potentials have no explicit long-range electrostatics. PET-MAD's energies favour large dipoles more than r²SCAN's do, so it probably exaggerates differences between layers. The slab's free faces can set its gap. The melt's height is fixed by an assumed volume for each oxide, which the added thickness mostly repeats.", "note": "This is one small glass. Its step scatters from glass to glass by 0.6 to 1.2 V, depending on the layer, so only the mean of many is a prediction. A state's shares are as our DFT code divides it among the atoms, and another division would give other shares.", "caution": "Some of these results are doubtful; see the notes after them.", "zero_of_the_shifts": "The blank only adds HfO₂ to HfO₂, which should shift nothing, yet its vacuum step lies 0.26 ± 0.05 V from that of the stack with no layer, for an unknown cause. So the zero of these shifts is unsure by about that much, and those from the blank were mostly more negative than the measured ones.", "threshold_shift_of_all_cells_V": {"mean": -0.508, "standard_error": 0.069, "cells": 127, "mean_from_the_stack_with_no_layer": -0.242}, "r2SCAN": {"vacuum_step_hafnia_less_silica_eV": -0.208, "slab_gap_eV": 4.13, "highest_filled_state_shares": {"O": 0.95, "Si": 0.0, "Hf": 0.05, "Nd": 0.0}, "lowest_empty_state_shares": {"O": 0.64, "Si": 0.17, "Hf": 0.01, "Nd": 0.18}, "threshold_shift_V": -1.646, "largest_force_left_eV_per_angstrom": 0.14, "dopants": {"Nd": {"effective_coordination_number": 5.14, "oxygen_bond_angstrom": 2.349, "share_of_its_oxygens_on_Si": 0.5, "share_of_its_oxygens_on_Hf": 0.43}}, "Si_O_Si_bridges": 42, "oxygens_on_one_Si": 12, "O_O_bonds": 0}, "structure_from_the_learned_potentials": {"cell_angstrom": [10.5, 10.5, 29.0], "elements": "O O O O O O O O O O Si O O Si O Si O Si Si Si O O Si O Si Si O O O O O O O O O Si Si Si Si O O O O Si Si Si Si O O O O O O Si O Si Si Si O Si Si O O O Si O O O O O O O Hf O O Hf O O O Hf Hf O Hf O Hf Hf Hf Hf O Hf O O Hf O O O Hf Hf Hf O O O O O O O O O O O O Hf Hf O Hf Hf O O O Hf O O Hf O O O O O Hf O O O O O O Hf O O Hf O O O O Hf O O O O Nd O O Nd Nd O O Nd Nd Nd O O Nd Nd O O", "tags": "00000010100110011001011100111000000101111111001101010010101110101011111111121122221111221121212211222221111222121122121111112121212212212211222211111111111111111111", "positions_angstrom": [[5.554, 1.892, 6.054], [6.562, 4.452, 5.546], [10.26, 9.547, 7.492], [0.335, 1.472, 8.61], [4.855, 10.169, 7.419], [3.696, 0.195, 5.078], [3.132, 3.075, 14.147], [0.95, 10.071, 5.165], [6.594, 7.391, 11.938], [6.982, 8.707, 7.52], [5.445, 3.518, 6.348], [4.736, 5.416, 15.572], [4.007, 2.022, 11.796], [2.313, 3.588, 5.982], [0.058, 5.784, 7.757], [3.52, 6.869, 9.22], [7.796, 5.044, 12.47], [0.138, 5.9, 6.143], [1.889, 1.726, 8.214], [5.11, 6.86, 14.944], [4.656, 7.613, 8.324], [2.912, 5.46, 8.548], [8.933, 3.854, 12.596], [6.456, 5.913, 9.783], [2.177, 0.62, 5.538], [10.296, 10.442, 8.82], [2.18, 5.698, 12.337], [8.936, 7.342, 13.198], [6.853, 1.38, 10.958], [8.821, 9.131, 5.461], [3.919, 3.954, 5.89], [5.776, 3.847, 7.938], [0.394, 7.495, 5.793], [2.238, 0.575, 7.146], [6.264, 9.827, 5.278], [1.866, 10.259, 13.348], [7.304, 8.705, 5.906], [2.537, 1.806, 11.148], [1.328, 5.912, 8.793], [8.786, 3.305, 14.094], [7.785, 3.465, 9.373], [4.536, 4.578, 12.421], [1.915, 7.444, 9.204], [1.168, 4.652, 11.606], [7.601, 5.665, 5.988], [6.919, 4.729, 8.742], [8.127, 2.021, 10.183], [1.054, 8.882, 13.033], [7.612, 5.646, 7.611], [3.962, 6.711, 10.784], [9.173, 5.46, 5.542], [8.79, 0.716, 9.396], [2.057, 3.175, 7.529], [10.387, 9.056, 5.949], [0.389, 9.64, 10.03], [5.102, 0.3, 5.934], [3.798, 6.018, 12.271], [5.566, 8.991, 8.284], [0.702, 5.368, 10.194], [7.532, 6.574, 12.992], [4.292, 3.056, 13.039], [7.103, 7.134, 5.451], [4.208, 6.969, 13.524], [1.957, 2.213, 5.116], [6.954, 7.423, 10.32], [1.336, 4.87, 5.632], [1.728, 0.722, 12.007], [6.092, 8.813, 9.851], [10.372, 4.646, 12.53], [8.525, 7.594, 10.169], [2.76, 1.515, 9.568], [1.782, 3.24, 11.248], [4.744, 2.9, 18.601], [1.187, 1.66, 20.22], [8.255, 6.958, 20.178], [1.251, 7.203, 22.39], [6.525, 9.367, 18.126], [1.263, 4.416, 20.042], [8.25, 5.838, 23.866], [10.001, 4.538, 23.494], [4.753, 1.954, 22.393], [4.753, 5.835, 23.862], [10.007, 5.531, 19.846], [6.511, 1.658, 18.393], [1.204, 2.926, 18.585], [8.224, 8.192, 18.408], [6.499, 9.787, 23.492], [6.504, 4.542, 23.493], [4.878, 7.995, 16.044], [6.496, 0.202, 19.758], [6.499, 8.314, 22.1], [1.28, 6.954, 20.254], [1.25, 1.952, 22.394], [2.936, 6.868, 18.182], [1.25, 8.643, 23.915], [8.249, 0.585, 23.869], [4.799, 8.143, 18.24], [9.998, 0.265, 19.749], [9.999, 9.789, 23.493], [3.002, 3.064, 22.108], [10.001, 3.064, 22.106], [8.248, 8.644, 23.912], [4.754, 3.394, 23.919], [2.903, 9.422, 17.995], [10.116, 9.376, 18.099], [4.741, 6.952, 20.117], [4.718, 4.407, 20.022], [4.747, 0.585, 23.864], [10.001, 8.314, 22.103], [3.001, 8.316, 22.102], [2.946, 4.143, 18.186], [8.25, 7.202, 22.387], [3.009, 5.56, 19.764], [9.929, 1.624, 18.213], [4.75, 7.203, 22.388], [3.002, 4.538, 23.495], [1.273, 9.616, 20.048], [1.252, 5.834, 23.863], [8.555, 7.797, 16.401], [6.455, 5.576, 19.755], [8.306, 1.65, 20.27], [1.283, 2.726, 16.446], [1.279, 8.197, 18.613], [8.212, 4.436, 20.015], [8.252, 3.395, 23.919], [8.292, 3.163, 16.598], [9.998, 5.786, 21.907], [4.716, 9.594, 19.808], [8.251, 1.952, 22.394], [4.714, 1.62, 20.251], [1.25, 3.392, 23.922], [2.993, 0.536, 21.908], [10.017, 4.189, 18.244], [3.001, 5.787, 21.908], [9.996, 0.536, 21.909], [3.018, 0.213, 19.785], [4.75, 8.643, 23.916], [6.498, 0.537, 21.908], [8.185, 2.94, 18.641], [8.284, 9.653, 19.916], [1.248, 0.584, 23.867], [6.502, 5.787, 21.905], [6.504, 3.065, 22.105], [2.999, 9.79, 23.493], [6.52, 6.855, 18.202], [2.954, 1.601, 18.333], [10.098, 6.826, 18.296], [0.765, 6.127, 15.584], [9.364, 5.611, 16.319], [3.395, 10.319, 13.869], [0.98, 0.342, 14.649], [6.405, 0.371, 12.793], [2.527, 4.744, 15.863], [9.0, 2.702, 11.451], [5.679, 2.449, 13.65], [9.662, 8.888, 14.778], [0.033, 7.832, 11.19], [3.074, 1.017, 15.934], [4.638, 2.611, 16.542], [8.206, 0.083, 14.203], [9.751, 1.753, 15.573], [6.342, 3.702, 15.551], [6.423, 4.154, 18.174], [6.682, 6.552, 14.402]]}, "structure_after_r2SCAN": {"cell_angstrom": [10.5, 10.5, 29.0], "elements": "O O O O O O O O O O Si O O Si O Si O Si Si Si O O Si O Si Si O O O O O O O O O Si Si Si Si O O O O Si Si Si Si O O O O O O Si O Si Si Si O Si Si O O O Si O O O O O O O Hf O O Hf O O O Hf Hf O Hf O Hf Hf Hf Hf O Hf O O Hf O O O Hf Hf Hf O O O O O O O O O O O O Hf Hf O Hf Hf O O O Hf O O Hf O O O O O Hf O O O O O O Hf O O Hf O O O O Hf O O O O Nd O O Nd Nd O O Nd Nd Nd O O Nd Nd O O", "tags": "00000010100110011001011100111000000101111111001101010010101110101011111111121122221111221121212211222221111222121122121111112121212212212211222211111111111111111111", "positions_angstrom": [[5.554, 1.892, 6.054], [6.562, 4.452, 5.546], [10.26, 9.547, 7.492], [0.335, 1.472, 8.61], [4.855, 10.169, 7.419], [3.696, 0.195, 5.078], [3.243, 3.232, 13.9], [0.95, 10.071, 5.165], [6.773, 7.426, 11.889], [6.982, 8.707, 7.52], [5.445, 3.518, 6.348], [4.843, 5.415, 15.41], [4.12, 2.076, 11.616], [2.313, 3.588, 5.982], [0.058, 5.784, 7.757], [3.491, 6.889, 9.179], [8.085, 5.08, 12.162], [0.138, 5.9, 6.143], [1.889, 1.726, 8.214], [5.313, 6.799, 14.726], [4.656, 7.613, 8.324], [2.874, 5.469, 8.545], [9.061, 3.769, 12.346], [6.491, 5.934, 9.769], [2.177, 0.62, 5.538], [10.296, 10.442, 8.82], [2.312, 5.637, 12.323], [9.154, 7.314, 13.108], [7.115, 1.413, 11.052], [8.821, 9.131, 5.461], [3.919, 3.954, 5.89], [5.776, 3.847, 7.938], [0.394, 7.495, 5.793], [2.238, 0.575, 7.146], [6.264, 9.827, 5.278], [2.01, 10.239, 13.187], [7.304, 8.705, 5.906], [2.635, 1.836, 11.046], [1.299, 5.922, 8.817], [8.59, 3.012, 13.668], [7.772, 3.443, 9.305], [4.744, 4.604, 12.2], [1.882, 7.466, 9.191], [1.268, 4.621, 11.6], [7.601, 5.665, 5.988], [6.919, 4.729, 8.742], [8.242, 2.017, 10.074], [1.255, 8.839, 12.869], [7.612, 5.646, 7.611], [3.985, 6.752, 10.71], [9.173, 5.46, 5.542], [8.77, 0.686, 9.241], [2.057, 3.175, 7.529], [10.387, 9.056, 5.949], [0.397, 9.687, 10.049], [5.102, 0.3, 5.934], [3.915, 6.0, 12.151], [5.566, 8.991, 8.284], [0.694, 5.442, 10.266], [7.763, 6.543, 12.834], [4.438, 3.105, 12.83], [7.103, 7.134, 5.451], [4.369, 6.958, 13.364], [1.957, 2.213, 5.116], [7.037, 7.454, 10.258], [1.336, 4.87, 5.632], [1.805, 0.788, 11.925], [6.124, 8.816, 9.828], [10.559, 4.437, 12.641], [8.602, 7.619, 10.053], [2.829, 1.462, 9.49], [1.892, 3.284, 11.042], [4.896, 2.798, 18.189], [1.31, 1.546, 19.756], [8.354, 6.84, 19.763], [1.378, 7.082, 21.939], [6.652, 9.267, 17.723], [1.41, 4.297, 19.632], [8.378, 5.716, 23.415], [10.128, 4.417, 23.044], [4.88, 1.833, 21.942], [4.88, 5.713, 23.412], [10.139, 5.425, 19.44], [6.685, 1.56, 17.969], [1.347, 2.859, 18.152], [8.309, 8.032, 17.97], [6.626, 9.666, 23.041], [6.631, 4.42, 23.042], [5.146, 8.011, 15.729], [6.665, 0.102, 19.32], [6.626, 8.193, 21.65], [1.427, 6.844, 19.786], [1.377, 1.831, 21.944], [3.025, 6.666, 17.656], [1.377, 8.522, 23.464], [8.376, 0.464, 23.419], [4.931, 8.084, 17.861], [10.154, 0.17, 19.252], [10.126, 9.667, 23.042], [3.129, 2.943, 21.658], [10.128, 2.943, 21.656], [8.375, 8.523, 23.462], [4.881, 3.273, 23.469], [3.088, 9.23, 17.657], [10.332, 9.266, 17.421], [4.829, 6.851, 19.674], [4.849, 4.302, 19.61], [4.874, 0.464, 23.414], [10.128, 8.193, 21.652], [3.128, 8.194, 21.652], [3.097, 4.025, 17.777], [8.377, 7.081, 21.937], [3.143, 5.452, 19.334], [10.059, 1.538, 17.704], [4.877, 7.082, 21.938], [3.129, 4.417, 23.044], [1.359, 9.496, 19.539], [1.379, 5.712, 23.413], [8.613, 7.547, 16.013], [6.583, 5.462, 19.341], [8.475, 1.536, 19.816], [1.365, 2.922, 15.994], [1.412, 8.059, 18.107], [8.347, 4.322, 19.604], [8.379, 3.274, 23.469], [8.488, 3.281, 16.196], [10.125, 5.664, 21.457], [4.878, 9.512, 19.422], [8.378, 1.83, 21.944], [4.83, 1.504, 19.794], [1.377, 3.271, 23.472], [3.12, 0.415, 21.458], [10.177, 4.12, 17.858], [3.128, 5.666, 21.458], [10.124, 0.415, 21.459], [3.142, 0.088, 19.326], [4.877, 8.521, 23.465], [6.625, 0.415, 21.458], [8.326, 2.865, 18.21], [8.486, 9.54, 19.402], [1.375, 0.463, 23.416], [6.63, 5.665, 21.454], [6.631, 2.944, 21.655], [3.126, 9.668, 23.042], [6.641, 6.746, 17.807], [3.053, 1.473, 17.843], [10.163, 6.739, 17.926], [0.952, 6.539, 15.398], [9.604, 5.538, 15.989], [3.542, 10.358, 13.675], [1.122, 0.285, 14.498], [6.749, 0.463, 12.944], [2.634, 4.981, 15.657], [9.329, 2.77, 11.099], [5.756, 2.453, 13.517], [10.128, 8.735, 14.796], [0.086, 7.841, 11.13], [3.15, 1.339, 15.463], [4.895, 2.565, 16.175], [8.572, 0.007, 14.229], [9.848, 1.726, 15.196], [6.502, 3.792, 15.26], [6.566, 4.054, 17.779], [6.851, 6.289, 14.193]]}, "notes_on_the_results": {"known_limit": "Where our DFT code holds a lanthanide's 4f shell in the core, it uses pslibrary's PAW files with an added f projector. That projector was set by agreement with VASP, so a repeat in VASP isn't wholly independent. "}, "run_times": ["melt and quench of 2 cells with the learned potential PET-MAD, 64 runs (164 atoms): 2,869 to 5,592 s each on 4 vCPUs (AMD EPYC, Intel Xeon).", "r²SCAN relaxation in our DFT code, 127 runs (164 atoms): 146 to 1,504 s each on 16 vCPUs (AMD EPYC, Intel Xeon).", "HSE06 single point in our DFT code, 4 runs (164 atoms): 504 to 680 s each on 16 vCPUs (AMD EPYC, Intel Xeon)."]}